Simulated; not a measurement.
{"material": "amorphous SiO₂/largely crystalline HfO₂ with an oxide layer of 50% Li and 50% Ta", "family": "dipole layers between amorphous silica and largely crystalline hafnia", "design": {"dopant": "Li", "codopant": "Ta", "share": 50}, "added_cations_1e14_per_cm2": {"Li": 3.63, "Ta": 3.63}, "method": "Learned potentials made this structure. NEP89 quenched the two films, and PET-MAD relaxed them, and then, with every mass set to 25 u, melted the middle of the stack at 5000 K, held it at 3200 K for 4.5 ps, cooled it to 1400 K in 9 ps and then to 100 K, and relaxed it. r²SCAN at 500 eV (PAW, Γ point, dipole correction) then relaxed it for up to 12 steps, towards 0.12 eV/Å. Atoms tagged 0 stayed where the potentials put them, and those tagged 2 moved as one body. The undoped stacks' and crystalline oxides' values were calculated beforehand in the DFT code, with the same PAW files. A threshold shift is the vacuum step of a blank, which is the same stack with a layer of HfO₂, less this stack's.", "check_against_measurements": "This method missed its check: for six elements, differences between mean shifts were 0.32 V off, where 0.25 was allowed and predicting no change gives 0.44. That supports a large change's direction, and not its size. The other quantities are unchecked. No measured shift was compared for Li.", "limits": "There is no silicon channel, gate metal or fixed charge, and the layer was put at the interface by hand. The potentials have no explicit long-range electrostatics. PET-MAD's energies favour large dipoles more than r²SCAN's do, so it probably exaggerates differences between layers. The slab's free faces can set its gap. The melt's height is fixed by an assumed volume for each oxide, which the added thickness mostly repeats.", "note": "This is one small glass. Its step scatters from glass to glass by 0.6 to 1.2 V, depending on the layer, so only the mean of many is a prediction. A state's shares are as the DFT code divides it among the atoms, and another division would give other shares.", "zero_of_the_shifts": "The blank only adds HfO₂ to HfO₂, which should shift nothing, yet its vacuum step lies 0.26 ± 0.05 V from that of the stack with no layer, for an unknown cause. So the zero of these shifts is unsure by about that much, and those from the blank were mostly more negative than the measured ones.", "threshold_shift_of_all_cells_V": {"mean": -0.584, "standard_error": 0.069, "cells": 128, "mean_from_the_stack_with_no_layer": -0.319}, "r2SCAN": {"vacuum_step_hafnia_less_silica_eV": -0.088, "slab_gap_eV": 3.335, "highest_filled_state_shares": {"O": 0.96, "Si": 0.0, "Hf": 0.04, "Li": 0.0, "Ta": 0.0}, "lowest_empty_state_shares": {"O": 0.34, "Si": 0.01, "Hf": 0.1, "Li": 0.0, "Ta": 0.56}, "threshold_shift_V": -1.482, "largest_force_left_eV_per_angstrom": 0.117, "dopants": {"Li": {"effective_coordination_number": 2.52, "oxygen_bond_angstrom": 1.925, "share_of_its_oxygens_on_Si": 0.5, "share_of_its_oxygens_on_Hf": 0.4}, "Ta": {"effective_coordination_number": 4.76, "oxygen_bond_angstrom": 1.925, "share_of_its_oxygens_on_Si": 0.25, "share_of_its_oxygens_on_Hf": 0.5}}, "Si_O_Si_bridges": 42, "oxygens_on_one_Si": 12, "O_O_bonds": 0}, "structure_from_the_learned_potentials": {"cell_angstrom": [10.5, 10.5, 29.0], "elements": "O Si Si O O Si Si O O Si O O O O O O Si Si O O O O O Si O O O O O Si O O Si Si Si O O O O O Si O Si O O Si O Si O O O O O O Si Si Si O Si O Si O O O O O Si Si Si O O O O O O O Hf O O Hf Hf O Hf O Hf O O Hf O O O Hf O O Hf O Hf O O Hf O O O O Hf O O O Hf Hf O O O Hf O Hf O Hf O O O Hf O Hf O Hf O O O Hf O O Hf O O Hf O Hf O O O Hf O O Li O Li O O O Ta O Ta Li O Li O O O O Ta Ta O O", "tags": "01110110100100100000110011110000010110001101001101000110001101001101100012212112121121211212222111121122221221122221211121122112121112212211212211111111111111111111", "positions_angstrom": [[3.617, 1.126, 7.503], [1.777, 2.36, 13.208], [9.648, 1.57, 11.889], [7.48, 0.805, 9.986], [2.63, 7.328, 5.676], [6.884, 4.863, 11.235], [3.648, 1.361, 11.176], [6.095, 4.151, 5.913], [7.459, 6.854, 14.639], [1.507, 3.139, 6.299], [9.418, 0.23, 6.13], [2.168, 8.479, 10.088], [2.141, 4.634, 6.06], [0.182, 6.115, 6.122], [6.453, 3.38, 10.337], [10.441, 2.784, 5.966], [6.279, 2.517, 6.103], [1.749, 6.162, 6.452], [7.219, 9.412, 6.981], [8.988, 1.961, 8.053], [3.249, 10.414, 11.728], [5.798, 8.854, 14.899], [2.459, 2.173, 5.402], [8.832, 9.543, 7.082], [7.498, 2.852, 15.222], [4.512, 8.212, 11.245], [8.357, 5.384, 10.948], [1.907, 5.839, 12.848], [9.32, 8.074, 6.686], [2.61, 7.685, 8.772], [4.846, 8.746, 6.443], [6.202, 2.205, 7.702], [6.778, 5.261, 6.903], [5.858, 7.228, 14.841], [9.443, 6.507, 7.058], [10.094, 1.212, 10.321], [6.384, 1.394, 12.686], [1.699, 2.822, 7.894], [9.465, 6.393, 8.689], [7.808, 2.2, 5.651], [0.936, 7.074, 12.455], [5.887, 6.057, 10.726], [3.26, 8.761, 6.219], [0.139, 4.363, 9.984], [5.09, 1.649, 5.386], [9.194, 1.832, 6.428], [2.625, 1.677, 9.94], [3.028, 8.857, 11.412], [9.324, 9.931, 8.581], [6.463, 4.237, 12.689], [3.969, 6.852, 9.085], [2.619, 8.9, 7.697], [6.53, 4.688, 8.403], [2.004, 8.346, 12.546], [6.808, 1.797, 11.12], [3.077, 2.262, 8.53], [6.088, 8.315, 7.349], [6.265, 6.781, 6.859], [9.817, 5.661, 10.147], [3.164, 2.456, 12.3], [3.602, 1.123, 5.872], [5.136, 1.467, 10.592], [8.343, 5.433, 6.559], [1.749, 6.509, 8.06], [2.59, 5.801, 15.732], [0.079, 6.79, 11.124], [5.746, 3.326, 8.78], [8.932, 0.846, 9.252], [5.186, 7.351, 10.036], [5.972, 8.356, 8.982], [3.092, 10.142, 5.369], [4.138, 3.494, 8.63], [2.004, 1.081, 14.183], [0.199, 7.97, 21.607], [0.248, 9.721, 23.562], [3.511, 0.209, 16.576], [1.614, 9.72, 22.087], [9.34, 9.072, 18.988], [2.478, 2.934, 16.848], [6.862, 2.713, 22.106], [5.531, 9.916, 16.592], [5.451, 0.968, 21.617], [3.389, 1.818, 15.448], [1.016, 4.828, 17.882], [9.454, 4.464, 23.198], [10.386, 7.684, 13.573], [8.306, 9.717, 23.628], [3.616, 6.709, 17.278], [4.494, 3.607, 14.588], [7.974, 4.463, 21.819], [1.352, 3.066, 19.91], [6.862, 6.214, 22.105], [3.049, 9.718, 23.622], [8.308, 6.217, 23.627], [1.613, 2.719, 22.085], [1.505, 9.491, 19.891], [7.61, 8.007, 19.197], [10.091, 5.581, 15.114], [9.834, 3.118, 16.223], [6.866, 9.715, 22.101], [8.652, 0.874, 17.217], [7.222, 8.801, 17.4], [5.492, 2.713, 23.578], [5.447, 4.463, 21.619], [1.612, 6.22, 22.087], [2.728, 7.97, 21.803], [5.279, 6.539, 16.196], [7.977, 7.965, 21.814], [9.452, 7.966, 23.197], [2.694, 3.696, 18.692], [4.352, 8.57, 17.665], [5.448, 7.959, 21.619], [8.307, 2.713, 23.631], [9.454, 0.966, 23.196], [5.493, 6.212, 23.578], [10.322, 4.682, 19.587], [0.197, 4.468, 21.606], [2.535, 9.728, 18.148], [9.094, 3.395, 18.709], [3.933, 10.466, 19.374], [0.25, 2.719, 23.563], [3.406, 5.311, 14.016], [6.766, 2.708, 20.029], [4.196, 4.467, 23.2], [5.492, 9.716, 23.568], [0.839, 4.308, 15.97], [6.173, 0.997, 17.622], [2.731, 0.967, 21.801], [1.394, 6.104, 20.038], [4.196, 7.966, 23.2], [6.635, 6.26, 19.808], [4.022, 5.32, 18.627], [5.886, 4.386, 19.314], [2.727, 4.472, 21.804], [0.248, 6.217, 23.564], [5.552, 1.076, 19.504], [0.202, 0.973, 21.606], [4.197, 0.966, 23.198], [5.297, 1.239, 15.023], [4.386, 2.803, 19.194], [7.979, 0.966, 21.811], [0.466, 7.793, 19.456], [3.05, 2.718, 23.614], [3.05, 6.22, 23.619], [0.605, 2.761, 9.622], [9.057, 9.316, 15.165], [8.034, 10.284, 13.791], [9.71, 7.592, 16.859], [9.467, 0.295, 12.799], [0.427, 2.468, 12.384], [8.241, 2.74, 17.172], [4.875, 6.584, 13.705], [6.15, 2.752, 14.032], [4.68, 8.795, 20.115], [1.962, 7.763, 17.955], [0.195, 9.743, 13.7], [6.597, 9.604, 19.959], [0.688, 10.09, 17.154], [8.304, 2.455, 11.684], [6.771, 3.945, 17.606], [9.258, 7.25, 15.077], [9.397, 9.651, 17.072], [9.316, 6.478, 19.451], [1.937, 3.584, 14.292]]}, "structure_after_r2SCAN": {"cell_angstrom": [10.5, 10.5, 29.0], "elements": "O Si Si O O Si Si O O Si O O O O O O Si Si O O O O O Si O O O O O Si O O Si Si Si O O O O O Si O Si O O Si O Si O O O O O O Si Si Si O Si O Si O O O O O Si Si Si O O O O O O O Hf O O Hf Hf O Hf O Hf O O Hf O O O Hf O O Hf O Hf O O Hf O O O O Hf O O O Hf Hf O O O Hf O Hf O Hf O O O Hf O Hf O Hf O O O Hf O O Hf O O Hf O Hf O O O Hf O O Li O Li O O O Ta O Ta Li O Li O O O O Ta Ta O O", "tags": "01110110100100100000110011110000010110001101001101000110001101001101100012212112121121211212222111121122221221122221211121122112121112212211212211111111111111111111", "positions_angstrom": [[3.617, 1.126, 7.503], [1.756, 2.394, 13.24], [9.641, 1.596, 11.89], [7.474, 0.822, 9.996], [2.63, 7.328, 5.676], [6.864, 4.873, 11.248], [3.633, 1.374, 11.2], [6.095, 4.151, 5.913], [7.387, 6.91, 14.758], [1.507, 3.139, 6.299], [9.418, 0.23, 6.13], [2.15, 8.475, 10.082], [2.141, 4.634, 6.06], [0.182, 6.115, 6.122], [6.436, 3.39, 10.342], [10.441, 2.784, 5.966], [6.279, 2.517, 6.103], [1.749, 6.162, 6.452], [7.219, 9.412, 6.981], [8.988, 1.961, 8.053], [3.216, 10.422, 11.719], [5.708, 8.91, 14.991], [2.459, 2.173, 5.402], [8.832, 9.543, 7.082], [7.4, 2.92, 15.295], [4.482, 8.222, 11.243], [8.337, 5.379, 10.933], [1.856, 5.881, 12.909], [9.32, 8.074, 6.686], [2.61, 7.685, 8.772], [4.846, 8.746, 6.443], [6.202, 2.205, 7.702], [6.778, 5.261, 6.903], [5.786, 7.286, 14.939], [9.443, 6.507, 7.058], [10.09, 1.214, 10.326], [6.404, 1.437, 12.717], [1.699, 2.822, 7.894], [9.465, 6.393, 8.689], [7.808, 2.2, 5.651], [0.877, 7.102, 12.495], [5.88, 6.074, 10.728], [3.26, 8.761, 6.219], [0.14, 4.378, 9.986], [5.09, 1.649, 5.386], [9.194, 1.832, 6.428], [2.63, 1.697, 9.947], [2.992, 8.864, 11.414], [9.324, 9.931, 8.581], [6.432, 4.264, 12.696], [3.969, 6.852, 9.085], [2.619, 8.9, 7.697], [6.53, 4.688, 8.403], [1.953, 8.371, 12.54], [6.806, 1.814, 11.146], [3.077, 2.262, 8.53], [6.088, 8.315, 7.349], [6.265, 6.781, 6.859], [9.802, 5.667, 10.158], [3.145, 2.465, 12.326], [3.602, 1.123, 5.872], [5.129, 1.477, 10.633], [8.343, 5.433, 6.559], [1.749, 6.509, 8.06], [2.527, 5.853, 15.799], [0.038, 6.797, 11.151], [5.746, 3.326, 8.78], [8.926, 0.848, 9.258], [5.175, 7.363, 10.042], [5.972, 8.356, 8.982], [3.092, 10.142, 5.369], [4.138, 3.494, 8.63], [1.968, 1.112, 14.214], [0.082, 8.071, 21.686], [0.131, 9.822, 23.641], [3.443, 0.248, 16.628], [1.496, 9.82, 22.166], [9.264, 9.158, 19.042], [2.423, 2.992, 16.903], [6.745, 2.814, 22.184], [5.463, 9.946, 16.703], [5.334, 1.069, 21.696], [3.332, 1.852, 15.512], [0.931, 4.88, 17.941], [9.337, 4.565, 23.276], [10.331, 7.725, 13.607], [8.189, 9.818, 23.706], [3.51, 6.78, 17.366], [4.438, 3.667, 14.62], [7.857, 4.564, 21.898], [1.27, 3.168, 19.99], [6.745, 6.315, 22.184], [2.932, 9.819, 23.7], [8.191, 6.318, 23.706], [1.496, 2.82, 22.163], [1.415, 9.576, 19.958], [7.536, 8.088, 19.292], [10.066, 5.671, 15.208], [9.738, 3.202, 16.28], [6.748, 9.816, 22.18], [8.563, 0.949, 17.276], [7.145, 8.864, 17.488], [5.375, 2.814, 23.656], [5.33, 4.563, 21.698], [1.495, 6.321, 22.166], [2.611, 8.071, 21.882], [5.18, 6.616, 16.291], [7.86, 8.066, 21.892], [9.335, 8.067, 23.276], [2.608, 3.76, 18.754], [4.274, 8.623, 17.795], [5.331, 8.06, 21.697], [8.19, 2.814, 23.709], [9.337, 1.067, 23.275], [5.376, 6.312, 23.657], [10.242, 4.768, 19.662], [0.08, 4.569, 21.684], [2.455, 9.804, 18.227], [9.029, 3.455, 18.78], [3.854, 10.57, 19.425], [0.132, 2.82, 23.642], [3.35, 5.364, 14.096], [6.671, 2.81, 20.103], [4.078, 4.568, 23.278], [5.375, 9.816, 23.647], [0.776, 4.348, 16.035], [6.068, 1.069, 17.684], [2.614, 1.068, 21.88], [1.297, 6.192, 20.106], [4.079, 8.067, 23.278], [6.537, 6.353, 19.88], [3.925, 5.394, 18.7], [5.784, 4.479, 19.388], [2.61, 4.572, 21.882], [0.131, 6.318, 23.642], [5.475, 1.168, 19.587], [0.085, 1.074, 21.684], [4.08, 1.067, 23.276], [5.228, 1.289, 15.042], [4.302, 2.885, 19.264], [7.862, 1.066, 21.889], [0.378, 7.884, 19.534], [2.933, 2.819, 23.693], [2.933, 6.321, 23.697], [0.619, 2.77, 9.654], [9.017, 9.394, 15.212], [7.994, 10.338, 13.814], [9.645, 7.686, 16.918], [9.439, 0.333, 12.81], [0.425, 2.486, 12.381], [8.155, 2.822, 17.255], [4.82, 6.641, 13.787], [6.085, 2.784, 14.08], [4.623, 8.877, 20.137], [1.863, 7.846, 18.015], [0.132, 9.784, 13.753], [6.52, 9.708, 20.029], [0.618, 10.197, 17.228], [8.307, 2.489, 11.661], [6.696, 4.043, 17.685], [9.2, 7.322, 15.143], [9.336, 9.738, 17.136], [9.226, 6.56, 19.518], [1.876, 3.616, 14.328]]}, "run_times": ["melt and quench of 2 cells with the learned potential PET-MAD, 64 runs (164 atoms): 1,994 to 6,087 s each on 4 vCPUs (AMD EPYC, Intel Xeon).", "r²SCAN relaxation, 128 runs (164 atoms): 133 to 857 s each on 16 vCPUs (AMD EPYC, Intel Xeon).", "HSE06 single point, 4 runs (164 atoms): 592 to 781 s each on 16 vCPUs (AMD EPYC, Intel Xeon)."]}